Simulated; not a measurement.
{"formula": "GaAlN2", "space_group": "P3m1", "property": "doping limits", "method": {"name": "r²SCAN supercells of the charged native defects, at one k-point, corrected for their size, and set against HSE06's band edges", "program": "VASP 6.6.1, with our DFT code for the band edges and the permittivity, and pydefect 0.10.1 for the correction", "known_error": "Where two crystals' limits differed by 0.75 eV or more, the one with the lower value had reached the higher measured carrier density in 26 of 26 p-type pairs, mostly against three oxides, and 36 of 47 n-type ones, and in wide gaps the limits can be too hopeful by 0.7 eV or more."}, "notes": ["The limits are from vacancies of Ga, Al and N; interstitial Ga, Al and N; the antisites N on Ga, N on Al, Ga on N, Al on N and Ga on Al. Net charges are in brackets, with any spin. With its electrons paired, each is taken at its usual charges, or, if it has none, at growing charges of both signs, up to one that is too great for it, and beyond 4 only as far as its ions' full charges lead. Unpaired electrons are tried where one of those states has a level for them. A listed state needn't be the defect's stable one anywhere in the gap, and at a high charge may include carriers that the host traps beside it. The supercell has 64 atoms, and its images lie 9.8 Å apart. There, at one mean-value k-point, away from Γ, VASP relaxed 132 defect structures with PBEsol, and then, with r²SCAN, each defect's best at each charge that it held. A relaxation stops, often at its first step in the second functional, once it is predicted to gain under 4 meV more in the first or 8 meV in the second, and that gain is counted. One that runs out of steps may have up to 50 meV left. The size correction (after Kumagai and Oba) uses a static permittivity of 8.6 to 9.7 by axis.", "A limit is the Fermi level at which the first of these native defects costs nothing, and says nothing of whether a dopant dissolves or is shallow.", "The remaining notes are on the crystal's structure and ground state.", "The gap in r²SCAN is typically 20 to 30% too narrow, by our tests."], "caution": "Some of these results are doubtful; see the notes after them.", "values": {"host_band_gap_eV": 4.21, "p_type_limit_above_valence_band_eV": 0.31, "n_type_limit_below_conduction_band_eV": -0.45, "growth_for_these_limits": "the best for each doping"}, "structure": {"cell": {"a": 3.143, "c": 5.093}, "sites": [["Ga", "1a", 0, 0, 0], ["Al", "1b", "1/3", "2/3", 0.498], ["N", "1a", 0, 0, 0.3851], ["N", "1b", "1/3", "2/3", 0.8698]], "relaxed_in": "r²SCAN", "starting_structure": "a calculated one from the Materials Project"}, "ground_state": {"method": "r²SCAN", "program": "our DFT code", "energy_above_hull_meV_per_atom": 8, "magnetic_order": "none"}, "notes_on_the_results": {"notes": ["Aligned by the mean electrostatic potential, HSE06's valence-band top lies 0.61 eV below r²SCAN's, and its conduction-band bottom 0.21 eV above r²SCAN's, whose gap is 3.39 eV with the supercell's settings. The chemical potentials are bounded by the crystal's competing phases, calculated in our DFT code with r²SCAN at 0 K, and by N₂ at 1000 K and 1 bar, with free energies from CODATA and the NIST-JANAF tables. Any lower form of its own formula is ignored. These energies put the crystal 8 meV per atom above its competing phases of other formulas, which is within the functional's error, so it is taken as level with them, which narrows the chemical potentials' range or fixes them.", "p-type limit: 0.31 eV, counted from the valence-band top into the gap. With the Fermi level there, the N vacancy (3+) costs nothing. This is with chemical potentials, counted from the elements at 0 K, of −0.28 eV for Ga, −2.23 eV for Al and −1.03 eV for N, in equilibrium with N₂ gas at 1000 K and 1 bar, solid AlN from the Materials Project and solid GaN from the Materials Project.", "In that growth, with the Fermi level at the valence-band top, the formation energies, in the order in which the donors would pin it, are −0.93 eV for the N vacancy (3+), −0.49 eV for the N vacancy (2+, spin 1/2), −0.22 eV for Ga on N (4+), −0.04 eV for the N vacancy (+), 0.66 eV for interstitial Al (3+), 1.20 eV for Al on N (4+), 2.05 eV for Al on N (5+, spin 1/2), 1.28 eV for interstitial Ga (3+), 1.42 eV for Ga on N (3+, spin 1/2), 3.06 eV for Al on N (6+), 3.20 eV for Ga on N (6+), 3.20 eV for Al on N (3+, spin 1/2), 3.66 eV for interstitial N (3+), 3.17 eV for Ga on N (2+), 3.31 eV for interstitial N (2+, spin 1/2), 3.47 eV for interstitial Ga (2+, spin 1/2), 4.50 eV for interstitial Al (2+, spin 1/2), 5.49 eV for Al on N (2+), 5.90 eV for N on Ga (2+), 6.46 eV for N on Al (2+), 3.60 eV for interstitial N (+, spin 1), 5.29 eV for Ga on N (+, spin 1/2), 5.80 eV for interstitial Ga (+), 6.65 eV for N on Ga (+, spin 1/2), 7.17 eV for N on Al (+, spin 1/2) and 8.21 eV for Al on N (+, spin 1/2). Where a defect costs more at a greater charge, by these energies it never takes that charge with the Fermi level in the gap. Around the N vacancy (3+), its nearest Al (at first 1.89 Å away) moves about 0.6 Å outwards, and its 3 nearest Ga (at first 1.93 Å away) move about 0.35 Å outwards.", "n-type limit: −0.45 eV, counted from the conduction-band bottom into the gap, and so inside the band. Only with the Fermi level there would the Al vacancy (3−) cost nothing. This is with chemical potentials, counted from the elements at 0 K, of 0.00 eV for Ga, −1.96 eV for Al and −1.31 eV for N, in equilibrium with elemental Ga, solid AlN from the Materials Project and solid GaN from the Materials Project.", "In that growth, with the Fermi level at the conduction-band bottom, the formation energies, in the order in which the acceptors would pin it, are 1.36 eV for the Al vacancy (3−), 1.79 eV for the Ga vacancy (3−), 4.27 eV for the N vacancy (3−), 5.72 eV for the N vacancy (4−, spin 1/2), 2.91 eV for the Al vacancy (2−, spin 1/2), 3.13 eV for the Ga vacancy (2−, spin 1/2), 3.40 eV for the N vacancy (2−, spin 1/2), 7.21 eV for N on Al (4−), 5.48 eV for interstitial N (3−), 7.53 eV for N on Ga (4−), 5.89 eV for N on Al (3−, spin 1/2), 6.82 eV for N on Ga (3−, spin 1/2), 10.70 eV for Ga on N (4−), 5.67 eV for Ga on N (2−), 2.86 eV for the N vacancy (−), 5.80 eV for interstitial N (2−, spin 1/2), 9.32 eV for Ga on N (3−, spin 1/2), 12.78 eV for Al on N (4−), 11.13 eV for Al on N (3−, spin 1/2), 7.60 eV for N on Al (2−), 7.71 eV for N on Ga (2−), 4.27 eV for interstitial N (−), 9.30 eV for Al on N (2−), 6.10 eV for Ga on N (−, spin 1/2), 7.91 eV for N on Al (−, spin 1/2), 7.92 eV for N on Ga (−, spin 1/2) and 9.58 eV for Al on N (−, spin 1/2). Where a defect costs more at a greater charge, by these energies it never takes that charge with the Fermi level in the gap. Around the Al vacancy (3−), its 4 nearest N (at first 1.90 Å away) move about 0.25 Å outwards.", "HSE06 often falls short in a gap this wide. DD-RSH-CAM, a hybrid whose exact exchange follows the crystal's screening in r²SCAN, puts the band edges 4.9 eV apart, by our DFT code and without spin–orbit coupling. With its edges in place of HSE06's, the same defects would give a p-type limit of 0.82 eV and an n-type limit of −0.30 eV. In our tests on four oxides and nitrides, published n-type limits lay within about 0.2 eV of DD-RSH-CAM's, and three p-type ones between the two hybrids'.", "N on Ga (4+), N on Ga (3+), N on Al (4+), N on Al (3+) and Ga on N (5+) are left out, since each doesn't hold that charge here, and takes electrons from the valence band or from distant atoms. N on Ga (6−), N on Ga (5−), N on Al (6−), N on Al (5−), Ga on Al (2−) and Ga on Al (−) are left out, since each doesn't hold that charge here, and gives electrons to the conduction band or to distant atoms. Whether a defect holds a charge was tested only in PBEsol or r²SCAN, so a state that is left out might be held with the Fermi level between r²SCAN's band edge and HSE06's. Both limits lie beyond r²SCAN's own band edges, so such a state could pin the Fermi level sooner. A hole or an electron in a wide orbital that is made of a band's own states is taken to move with that band's edge from r²SCAN to HSE06. The formation energies above include that change, which is 0.21 eV for interstitial Al (2+, spin 1/2)."]}, "run_times": {"this_property": ["Our DFT code, r²SCAN single point (4 atoms, 243 k-points): 3 s on 4 vCPUs (AMD EPYC 9R45).", "Our DFT code, HSE06 single point (4 atoms, 144 k-points): 5 s on 16 vCPUs (AMD EPYC).", "Our DFT code, r²SCAN single point with band energies (4 atoms, 450 k-points, bands at 4 k-points): 4 s on 4 vCPUs (AMD EPYC).", "Our DFT code, r²SCAN DFPT Γ-point phonons, permittivity and Born charges with their ground state (4 atoms, 243 k-points, further k-points of its own for the field's response): 25 s on 4 vCPUs (Intel Xeon Platinum 8259CL).", "pydefect, finite-size charge corrections, 187 runs: 2 to 4 s each on 4 vCPUs, summing to 6.8 min.", "Our DFT code, r²SCAN DFPT permittivity and Born charges with their ground state (4 atoms, 243 k-points, further k-points of its own for the field's response): 9 s on 4 vCPUs (Intel Xeon 6975P-C).", "Our DFT code, RPA@r²SCAN dielectric matrix at one q-point with its ground state (4 atoms, 18 k-points, 391 empty bands, 150 eV screening cutoff): 3 s on 4 vCPUs (AMD EPYC).", "Our DFT code, DD-RSH-CAM single point (4 atoms, 144 k-points): 6 s on 16 vCPUs (Intel Xeon).", "Its runs, timed or not, include those on the perfect crystal, and any on an element, but not those behind its hull of competing phases."]}}